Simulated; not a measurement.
{"material": "amorphous SiO₂/largely crystalline HfO₂ with an oxide layer of 75% Ce and 25% Ta", "family": "dipole layers between amorphous silica and largely crystalline hafnia", "design": {"dopant": "Ce", "codopant": "Ta", "share": 25}, "added_cations_1e14_per_cm2": {"Ce": 5.44, "Ta": 1.81}, "method": "Learned potentials made this structure. NEP89 quenched the two films, and PET-MAD relaxed them, and then, with every mass set to 25 u, melted the middle of the stack at 5000 K, held it at 3200 K for 4.5 ps, cooled it to 1400 K in 9 ps and then to 100 K, and relaxed it. r²SCAN at 500 eV (PAW, Γ point, dipole correction) then relaxed it for up to 12 steps, towards 0.12 eV/Å. Atoms tagged 0 stayed where the potentials put them, and those tagged 2 moved as one body. The undoped stacks' and crystalline oxides' values were calculated beforehand in the DFT code, with the same PAW files. A threshold shift is the vacuum step of a blank, which is the same stack with a layer of HfO₂, less this stack's.", "check_against_measurements": "This method missed its check: for six elements, differences between mean shifts were 0.32 V off, where 0.25 was allowed and predicting no change gives 0.44. That supports a large change's direction, and not its size. The other quantities are unchecked. No measured shift was compared for Ce.", "limits": "There is no silicon channel, gate metal or fixed charge, and the layer was put at the interface by hand. The potentials have no explicit long-range electrostatics. PET-MAD's energies favour large dipoles more than r²SCAN's do, so it probably exaggerates differences between layers. The slab's free faces can set its gap. The melt's height is fixed by an assumed volume for each oxide, which the added thickness mostly repeats.", "note": "This is one small glass. Its step scatters from glass to glass by 0.6 to 1.2 V, depending on the layer, so only the mean of many is a prediction. A state's shares are as the DFT code divides it among the atoms, and another division would give other shares.", "zero_of_the_shifts": "The blank only adds HfO₂ to HfO₂, which should shift nothing, yet its vacuum step lies 0.26 ± 0.05 V from that of the stack with no layer, for an unknown cause. So the zero of these shifts is unsure by about that much, and those from the blank were mostly more negative than the measured ones.", "threshold_shift_of_all_cells_V": {"mean": -0.373, "standard_error": 0.055, "cells": 120, "mean_from_the_stack_with_no_layer": -0.098}, "r2SCAN": {"vacuum_step_hafnia_less_silica_eV": -1.001, "slab_gap_eV": 1.434, "highest_filled_state_shares": {"Si": 0.0, "O": 0.95, "Hf": 0.05, "Ce": 0.0, "Ta": 0.0}, "lowest_empty_state_shares": {"Si": 0.0, "O": 0.03, "Hf": 0.0, "Ce": 0.97, "Ta": 0.0}, "threshold_shift_V": -0.392, "largest_force_left_eV_per_angstrom": 0.113, "dopants": {"Ce": {"effective_coordination_number": 4.56, "oxygen_bond_angstrom": 2.204, "share_of_its_oxygens_on_Si": 0.23, "share_of_its_oxygens_on_Hf": 0.36}, "Ta": {"effective_coordination_number": 4.31, "oxygen_bond_angstrom": 1.881, "share_of_its_oxygens_on_Si": 0.11, "share_of_its_oxygens_on_Hf": 0.44}}, "Si_O_Si_bridges": 45, "oxygens_on_one_Si": 6, "O_O_bonds": 0}, "structure_from_the_learned_potentials": {"cell_angstrom": [10.5, 10.5, 30.0], "elements": "Si O O O O O O O O O Si Si O Si O O O O O Si O O Si Si Si O O Si O O O O O Si Si Si Si O O O Si O Si O O Si O Si O O O O O O O Si Si O O Si O Si Si O O Si O O O O O Si Hf Hf O Hf Hf O O O Hf O Hf O O O O O O O O O O O Hf Hf O O O O O O O O O O O Hf O O O Hf O Hf Hf O Hf O O Hf O Hf Hf O O Hf O O Hf O O Hf Hf O Hf O O O Hf O Hf O O Hf Ce Ce O O O O O Ta O O Ce O O Ce Ce Ta O O O O Ce O O O O", "tags": "0100100000001111101000011001101000111101010101101010101100100110000111101112121222122222222111221122211212211212121112121222111221112121111212211111111111111111111111111", "positions_angstrom": [[1.001, 0.464, 6.466], [0.752, 9.161, 10.124], [0.733, 9.462, 5.84], [10.414, 1.648, 6.125], [2.774, 8.62, 11.854], [9.079, 9.995, 8.804], [3.467, 5.588, 7.679], [7.79, 6.24, 5.478], [2.524, 7.428, 5.853], [0.857, 7.606, 7.791], [3.625, 1.691, 6.93], [9.263, 5.832, 6.061], [9.016, 4.638, 14.869], [4.18, 9.413, 11.911], [6.921, 1.122, 12.572], [5.905, 0.335, 15.452], [8.775, 1.426, 18.917], [1.061, 4.887, 8.028], [1.396, 5.051, 11.84], [0.24, 6.236, 8.421], [2.949, 3.075, 7.417], [9.174, 3.035, 8.158], [0.988, 7.881, 6.189], [7.834, 5.027, 11.529], [2.429, 3.854, 11.458], [4.939, 6.402, 5.53], [7.831, 2.153, 6.1], [0.522, 1.395, 11.867], [0.06, 6.356, 9.993], [4.55, 7.909, 7.61], [5.321, 1.95, 10.519], [6.599, 3.22, 8.158], [0.977, 0.293, 8.072], [2.572, 4.368, 8.291], [6.709, 2.233, 11.436], [0.059, 10.405, 9.339], [0.182, 6.068, 11.576], [7.454, 8.889, 10.641], [10.41, 6.859, 5.469], [4.43, 10.023, 10.432], [3.802, 6.824, 6.645], [7.873, 2.25, 10.288], [9.294, 2.764, 6.534], [7.939, 4.806, 9.91], [5.089, 1.95, 6.262], [6.444, 7.692, 11.15], [2.846, 4.1, 9.882], [7.906, 3.385, 9.135], [3.622, 3.968, 12.556], [3.947, 0.714, 8.164], [4.358, 10.388, 13.167], [9.305, 6.053, 7.685], [10.423, 1.141, 10.37], [6.349, 5.993, 7.64], [2.27, 4.57, 14.806], [3.724, 4.066, 14.196], [7.565, 9.588, 9.134], [6.233, 4.165, 5.704], [0.425, 7.568, 12.22], [6.339, 5.727, 6.034], [6.504, 0.295, 8.908], [5.01, 0.696, 9.47], [1.19, 8.919, 11.666], [2.498, 0.951, 6.018], [7.126, 8.416, 8.115], [6.422, 2.822, 6.571], [9.533, 4.225, 5.809], [9.343, 5.296, 12.084], [5.589, 7.152, 9.902], [6.954, 3.763, 12.095], [1.826, 2.352, 11.611], [5.906, 7.376, 8.346], [1.773, 2.773, 20.365], [8.8, 2.822, 20.413], [8.762, 4.222, 18.946], [8.792, 7.062, 24.103], [5.247, 8.145, 20.349], [1.788, 8.317, 22.518], [1.799, 6.546, 18.967], [1.791, 0.342, 22.713], [3.54, 9.729, 23.002], [5.29, 8.317, 22.52], [7.046, 5.466, 19.086], [0.044, 5.913, 24.526], [3.54, 3.106, 24.473], [8.791, 5.59, 22.717], [0.041, 8.352, 24.475], [5.289, 3.066, 22.517], [7.036, 3.105, 24.472], [7.04, 8.355, 24.478], [3.542, 0.666, 24.527], [10.048, 7.92, 15.622], [3.482, 4.196, 20.799], [7.022, 9.447, 20.905], [3.541, 4.478, 23.002], [0.041, 9.727, 23.005], [8.924, 0.072, 14.645], [1.581, 10.045, 14.905], [0.041, 3.104, 24.471], [7.04, 0.665, 24.531], [1.791, 3.067, 22.517], [1.819, 9.355, 18.885], [0.021, 1.708, 20.711], [3.541, 5.915, 24.529], [5.316, 4.198, 18.907], [8.79, 8.317, 22.52], [5.292, 0.341, 22.713], [10.484, 0.227, 19.188], [5.159, 6.775, 18.649], [5.29, 5.592, 22.714], [3.594, 6.956, 20.652], [7.04, 9.728, 23.007], [3.665, 1.689, 20.393], [1.792, 7.062, 24.1], [5.379, 2.818, 20.397], [7.372, 2.604, 16.035], [7.1, 0.255, 19.308], [8.79, 0.341, 22.718], [4.178, 8.5, 15.652], [5.291, 1.812, 24.1], [3.524, 9.459, 20.852], [8.79, 1.813, 24.102], [5.29, 7.062, 24.103], [7.039, 5.916, 24.527], [0.024, 9.453, 20.834], [3.396, 0.171, 19.044], [6.811, 5.381, 16.994], [0.041, 0.665, 24.527], [1.792, 1.814, 24.1], [10.448, 6.948, 20.585], [7.049, 1.642, 20.806], [1.798, 8.039, 20.401], [7.039, 4.478, 23.002], [6.998, 6.955, 20.483], [0.042, 4.478, 23.001], [8.777, 6.695, 18.594], [8.673, 9.43, 18.929], [1.672, 4.012, 18.691], [8.746, 8.069, 20.364], [1.793, 5.592, 22.71], [10.484, 5.497, 19.154], [3.537, 8.356, 24.472], [8.79, 3.067, 22.518], [3.545, 5.484, 19.177], [8.629, 6.34, 16.07], [5.082, 6.779, 16.121], [0.25, 5.467, 16.989], [7.021, 7.661, 15.296], [10.381, 0.012, 17.141], [3.762, 0.939, 17.186], [7.13, 6.448, 11.875], [10.373, 9.727, 15.525], [4.047, 2.624, 14.925], [4.887, 5.078, 14.698], [5.558, 2.946, 16.735], [0.103, 4.23, 20.813], [0.671, 2.767, 16.154], [9.274, 2.613, 14.893], [3.597, 0.209, 15.269], [1.624, 4.29, 16.603], [0.871, 10.354, 12.38], [5.448, 8.377, 12.236], [7.026, 4.221, 20.84], [10.094, 2.126, 12.947], [6.78, 9.92, 14.005], [5.303, 9.634, 18.942], [5.853, 1.751, 18.592], [1.679, 1.352, 18.922], [3.463, 4.983, 17.125]]}, "structure_after_r2SCAN": {"cell_angstrom": [10.5, 10.5, 30.0], "elements": "Si O O O O O O O O O Si Si O Si O O O O O Si O O Si Si Si O O Si O O O O O Si Si Si Si O O O Si O Si O O Si O Si O O O O O O O Si Si O O Si O Si Si O O Si O O O O O Si Hf Hf O Hf Hf O O O Hf O Hf O O O O O O O O O O O Hf Hf O O O O O O O O O O O Hf O O O Hf O Hf Hf O Hf O O Hf O Hf Hf O O Hf O O Hf O O Hf Hf O Hf O O O Hf O Hf O O Hf Ce Ce O O O O O Ta O O Ce O O Ce Ce Ta O O O O Ce O O O O", "tags": "0100100000001111101000011001101000111101010101101010101100100110000111101112121222122222222111221122211212211212121112121222111221112121111212211111111111111111111111111", "positions_angstrom": [[1.001, 0.464, 6.466], [0.752, 9.186, 10.119], [0.733, 9.462, 5.84], [10.414, 1.648, 6.125], [2.717, 8.718, 11.903], [9.079, 9.995, 8.804], [3.467, 5.588, 7.679], [7.79, 6.24, 5.478], [2.524, 7.428, 5.853], [0.857, 7.606, 7.791], [3.625, 1.691, 6.93], [9.263, 5.832, 6.061], [8.678, 4.997, 14.694], [4.131, 9.495, 11.907], [6.824, 1.204, 12.572], [5.636, 0.704, 15.47], [8.394, 1.685, 18.768], [1.061, 4.887, 8.028], [1.307, 5.054, 11.773], [0.24, 6.236, 8.421], [2.949, 3.075, 7.417], [9.174, 3.035, 8.158], [0.988, 7.881, 6.189], [7.777, 5.082, 11.499], [2.364, 3.878, 11.427], [4.939, 6.402, 5.53], [7.831, 2.153, 6.1], [0.451, 1.445, 11.817], [0.011, 6.408, 9.976], [4.55, 7.909, 7.61], [5.292, 1.993, 10.476], [6.599, 3.22, 8.158], [0.977, 0.293, 8.072], [2.572, 4.368, 8.291], [6.656, 2.283, 11.412], [0.054, 10.416, 9.326], [0.127, 6.109, 11.551], [7.43, 8.914, 10.649], [10.41, 6.859, 5.469], [4.399, 10.052, 10.416], [3.802, 6.824, 6.645], [7.855, 2.27, 10.304], [9.294, 2.764, 6.534], [7.89, 4.822, 9.891], [5.089, 1.95, 6.262], [6.391, 7.751, 11.162], [2.828, 4.083, 9.872], [7.906, 3.385, 9.135], [3.54, 4.1, 12.518], [3.947, 0.714, 8.164], [4.288, 10.536, 13.112], [9.305, 6.053, 7.685], [10.425, 1.191, 10.304], [6.349, 5.993, 7.64], [1.992, 4.809, 14.648], [3.48, 4.325, 14.137], [7.565, 9.588, 9.134], [6.233, 4.165, 5.704], [0.387, 7.596, 12.208], [6.339, 5.727, 6.034], [6.504, 0.295, 8.908], [5.008, 0.71, 9.455], [1.128, 8.966, 11.675], [2.498, 0.951, 6.018], [7.126, 8.416, 8.115], [6.422, 2.822, 6.571], [9.533, 4.225, 5.809], [9.286, 5.338, 12.047], [5.567, 7.188, 9.905], [6.923, 3.808, 12.096], [1.8, 2.365, 11.652], [5.906, 7.376, 8.346], [1.386, 3.036, 20.211], [8.41, 3.076, 20.253], [8.373, 4.487, 18.779], [8.394, 7.314, 23.94], [4.864, 8.423, 20.202], [1.391, 8.569, 22.356], [1.406, 6.794, 18.84], [1.394, 0.594, 22.551], [3.143, 9.981, 22.84], [4.893, 8.569, 22.358], [6.664, 5.73, 18.946], [-0.353, 6.165, 24.364], [3.143, 3.358, 24.311], [8.394, 5.842, 22.554], [-0.356, 8.604, 24.313], [4.892, 3.318, 22.354], [6.64, 3.357, 24.31], [6.643, 8.607, 24.315], [3.145, 0.918, 24.364], [9.683, 8.223, 15.376], [3.086, 4.452, 20.628], [6.629, 9.701, 20.743], [3.144, 4.73, 22.84], [-0.356, 9.979, 22.842], [8.649, 0.428, 14.583], [1.303, 10.373, 14.871], [-0.356, 3.356, 24.309], [6.643, 0.917, 24.369], [1.394, 3.319, 22.355], [1.432, 9.594, 18.74], [-0.373, 1.969, 20.576], [3.144, 6.167, 24.367], [4.918, 4.474, 18.719], [8.393, 8.569, 22.358], [4.896, 0.593, 22.55], [10.091, 0.488, 19.076], [4.792, 7.066, 18.491], [4.892, 5.844, 22.551], [3.221, 7.213, 20.49], [6.643, 9.98, 22.844], [3.296, 1.952, 20.221], [1.395, 7.314, 23.938], [4.991, 3.089, 20.236], [7.172, 2.913, 15.802], [6.716, 0.51, 19.156], [8.393, 0.593, 22.555], [3.924, 8.839, 15.489], [4.894, 2.064, 23.938], [3.128, 9.711, 20.693], [8.393, 2.065, 23.94], [4.893, 7.314, 23.94], [6.642, 6.168, 24.364], [-0.371, 9.692, 20.682], [2.985, 0.422, 18.909], [6.455, 5.657, 16.84], [-0.356, 0.917, 24.365], [1.395, 2.066, 23.938], [10.044, 7.19, 20.431], [6.649, 1.899, 20.646], [1.403, 8.287, 20.257], [6.642, 4.73, 22.839], [6.611, 7.213, 20.325], [-0.355, 4.73, 22.839], [8.399, 6.956, 18.426], [8.271, 9.684, 18.779], [1.326, 4.257, 18.479], [8.354, 8.328, 20.219], [1.396, 5.844, 22.548], [10.103, 5.762, 19.001], [3.14, 8.608, 24.31], [8.393, 3.319, 22.356], [3.167, 5.762, 19.03], [8.306, 6.633, 15.968], [4.722, 7.064, 16.053], [-0.098, 5.775, 16.813], [6.695, 8.021, 15.247], [10.023, 0.215, 17.057], [3.387, 1.2, 17.081], [7.065, 6.491, 11.882], [10.081, 10.023, 15.414], [3.782, 2.907, 14.916], [4.626, 5.347, 14.637], [5.352, 3.212, 16.58], [-0.264, 4.481, 20.625], [0.308, 3.08, 15.918], [8.961, 2.944, 14.597], [3.334, 0.499, 15.154], [1.271, 4.583, 16.45], [0.725, 10.397, 12.364], [5.389, 8.453, 12.239], [6.629, 4.481, 20.664], [9.96, 2.228, 12.79], [6.534, 10.101, 14.114], [4.915, 9.922, 18.797], [5.538, 2.056, 18.403], [1.283, 1.607, 18.792], [3.059, 5.422, 16.95]]}, "run_times": ["melt and quench of 2 cells with the learned potential PET-MAD, 64 runs (169 atoms): 2,068 to 5,326 s each on 4 vCPUs (AMD EPYC, Intel Xeon).", "r²SCAN relaxation, 127 runs (169 atoms): 461 to 5,617 s each on 16 vCPUs (AMD EPYC, Intel Xeon).", "HSE06 single point, 4 runs (169 atoms): 771 to 1,297 s each on 16 vCPUs (AMD EPYC, Intel Xeon)."]}